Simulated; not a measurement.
{"formula": "SrCaTi2O6", "space_group": "Pmc2_1", "property": "surface energy and band edges", "of": {"face": "(2 1 0)", "termination": "O, with O at 0.47 Å, O at 0.72 Å and SrCaTi2 at 0.94 Å beneath it as cut"}, "method": {"name": "r²SCAN on a slab, with HSE06 for the band edges that are marked so", "program": "dft", "known_error": "In our tests on ten faces, ionisation energies were on average 0.4 eV off in HSE06 and 0.8 in r²SCAN, and up to 1.1 and 1.7 too low (MgO), and seven faces' affinities 0.3 and 0.4 eV off on average, and up to 0.9 and 1.2; the surface energy is untested."}, "notes": ["The cut isn't flat, but goes round some atoms.", "The cut breaks 13.6 Sr–O (2.48 to 3.11 Å), 10.9 Ca–O (2.42 to 2.63 Å) and 10.9 Ti–O (1.93 to 2.05 Å) bonds per nm², besides 2.7 Ca–O (3.14 Å) contacts, for the two new faces together.", "The slab is bare and stoichiometric. A learned potential (PET-OMat) chose its cut and starting positions, from which r²SCAN relaxed it, with its middle held. A reconstruction may have been missed.", "The remaining notes are on the crystal's structure and ground state.", "The gap in r²SCAN is typically 20 to 30% too narrow, by our tests."], "caution": "Some of these results are doubtful; see the notes after them.", "structure": {"cell": {"a": 7.712, "b": 5.474, "c": 5.499}, "sites": [["Sr", "2a", 0, 0.2512, 0], ["Ca", "2b", 0.5, 0.2449, 0.0496], ["Ti", "4c", 0.255, 0.2541, 0.5239], ["O", "2a", 0, 0.2049, 0.5101], ["O", "2b", 0.5, 0.3168, 0.4894], ["O", "4c", 0.2286, 0.4738, 0.2286], ["O", "4c", 0.287, 0.0289, 0.783]], "relaxed_in": "r²SCAN", "starting_structure": "a calculated one from the Alexandria database", "slab": {"atoms": 120, "thickness_A": 18.9, "surface_cell": {"a": 5.5, "b": 13.39, "gamma": 90.0}}}, "values": {"surface_energy_J_per_m2": 1.26, "ionisation_energy_eV": 6.84, "electron_affinity_eV": 4.08, "ionisation_energy_hse06_eV": 7.58, "electron_affinity_hse06_eV": 3.7, "gap_at_face_eV": 2.76, "tensile_surface_stress_averaged_over_directions_N_per_m": 0.9, "outer_atoms_move_out_from_slab_middle_A": {"O": 0.33}}, "ground_state": {"method": "r²SCAN", "program": "dft", "energy_above_hull_meV_per_atom": 13, "magnetic_order": "none"}, "notes_on_the_results": {"notes": ["Relaxing moves O atoms by up to 1.4 Å, so the values are of a face that has rearranged, and may no longer end as it was cut.", "Another cut of this face gives 1.28 J/m²."]}, "run_times": {"this_property": ["The learned potential PET-OMat, first guess at the structure, which DFT may not use (20 atoms): 11 s on 4 vCPUs (Intel Xeon).", "The learned potential PET-OMat, screening and relaxations of candidate slabs, 4 runs (at most 128 atoms): from 80 s (1 face) to 10 min (12 faces) on 16 vCPUs (AMD EPYC), summing to 16 min.", "r²SCAN relaxation in a fixed cell, 10 runs (cell with vacuum): from 24 s (40 atoms, 9 k-points, 6 steps) to 2.7 min (120 atoms, 6 k-points, 9 steps) on 16 vCPUs (Intel Xeon), summing to 11 min.", "r²SCAN single point, 8 runs: from 21 s (20 atoms, 60 k-points) to 63 s (40 atoms, 9 k-points, cell with vacuum) on 4 vCPUs (Intel Xeon), summing to 5.8 min.", "r²SCAN single point, 16 runs: from 21 s (80 atoms, 3 k-points, cell with vacuum) to 3.0 min (60 atoms, 80 k-points, cell with vacuum) on 16 vCPUs (Intel Xeon), summing to 16 min.", "r²SCAN single point with band energies, 5 runs (cell with vacuum): from 57 s (60 atoms, 12 k-points, bands at 22 k-points) to 5.3 min (120 atoms, 8 k-points, bands at 18 k-points) on 16 vCPUs (Intel Xeon), summing to 14 min.", "r²SCAN single point with band energies, 2 runs (20 atoms, bands at 1 k-point): 17 s (32 k-points) and 23 s (54 k-points) on 4 vCPUs (Intel Xeon).", "HSE06 single point with band energies (20 atoms, 54 k-points, bands at 1 k-point): 40 s on 16 vCPUs (Intel Xeon).", "HSE06 single point, 5 runs (cell with vacuum): from 46 s (40 atoms, 6 k-points) to 3.3 min (80 atoms, 3 k-points) on 16 vCPUs (Intel Xeon), summing to 9.6 min.", "Together these used 18 vCPU-hours.", "These runs were for 6 cuts of its faces together."]}}